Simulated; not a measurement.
{"material": "amorphous SiO₂/largely crystalline HfO₂ with an oxide layer of 50% Dy and 50% Zr, at 10.9×10¹⁴ cations/cm²", "family": "thinner and thicker dipole layers between amorphous silica and largely crystalline hafnia", "design": {"dopant": "Dy", "codopant": "Zr", "share": 50, "cations": 12}, "added_cations_1e14_per_cm2": {"Dy": 5.44, "Zr": 5.44}, "method": "Learned potentials made this structure. NEP89 quenched the two films, and PET-MAD relaxed them, and then, with every mass set to 25 u, melted the middle of the stack at 5000 K, held it at 3200 K for 4.5 ps, cooled it to 1400 K in 9 ps and then to 100 K, and relaxed it. r²SCAN in our DFT code at 500 eV (PAW, Γ point, dipole correction) then relaxed it for up to 12 steps, towards 0.12 eV/Å. Atoms tagged 0 stayed where the potentials put them, and those tagged 2 moved as one body. The undoped stacks' and crystalline oxides' values were calculated beforehand in our DFT code, with the same PAW files. A threshold shift is the vacuum step of a blank, which is the same stack with a layer of HfO₂, less this stack's. The learned potential is poor for open 4f shells, so it melted Y in place of Dy, and only the DFT relaxation tells the two apart. There Dy is trivalent, with its 4f electrons held in the core, so their levels are left out of the gap. The blank's layer has as many cations as this one. What HSE06 adds to the blank is taken from a blank with eight. No cell was tested for whether bonds still join the silica to the hafnia.", "check_against_measurements": "At this dose the method failed its check. With La, Al and Y, mean shifts from the blank were 0.37 V off, where predicting no shift gives 0.29, though the three came out in the measured order. From the stack with no layer, which wasn't the check's zero, they were 0.20 V off. The measured values were interpolated or scaled from other doses, and the other elements and quantities are unchecked at this one. Measured with Dy alone, in other stacks: about −0.25 V from a 1 nm cap, of which an unknown share reached the interface (Van Elshocht et al., Journal of Vacuum Science and Technology B 27, 209, 2009). No measured shift was compared for Zr.", "limits": "There is no silicon channel, gate metal or fixed charge, and the layer was put at the interface by hand. The potentials have no explicit long-range electrostatics. PET-MAD's energies favour large dipoles more than r²SCAN's do, so it probably exaggerates differences between layers. The slab's free faces can set its gap. The melt's height is fixed by an assumed volume for each oxide, which the added thickness mostly repeats.", "note": "This is one small glass. Its step scatters from glass to glass by 0.6 to 1.2 V, depending on the layer, so only the mean of many is a prediction. A state's shares are as our DFT code divides it among the atoms, and another division would give other shares.", "caution": "Some of these results are doubtful; see the notes after them.", "zero_of_the_shifts": "The blank only adds HfO₂ to HfO₂, which should shift nothing, yet its vacuum step lies 0.41 ± 0.05 V from that of the stack with no layer, for an unknown cause. So the zero of these shifts is unsure by about that much, and those from the blank were mostly more negative than the measured ones. This layer's mean shift is negative from the blank and positive from the stack with no layer, so the calculation doesn't show which way it moves a threshold.", "threshold_shift_of_all_cells_V": {"mean": -0.297, "standard_error": 0.068, "cells": 128, "mean_from_the_stack_with_no_layer": 0.113}, "r2SCAN": {"vacuum_step_hafnia_less_silica_eV": -0.704, "slab_gap_eV": 3.649, "highest_filled_state_shares": {"Si": 0.0, "O": 0.95, "Hf": 0.02, "Zr": 0.01, "Dy": 0.01}, "lowest_empty_state_shares": {"Si": 0.44, "O": 0.55, "Hf": 0.0, "Zr": 0.0, "Dy": 0.01}, "threshold_shift_V": -0.661, "largest_force_left_eV_per_angstrom": 0.095, "dopants": {"Dy": {"effective_coordination_number": 5.44, "oxygen_bond_angstrom": 2.284, "share_of_its_oxygens_on_Si": 0.38, "share_of_its_oxygens_on_Hf": 0.31}, "Zr": {"effective_coordination_number": 5.11, "oxygen_bond_angstrom": 2.079, "share_of_its_oxygens_on_Si": 0.31, "share_of_its_oxygens_on_Hf": 0.38}}, "Si_O_Si_bridges": 41, "oxygens_on_one_Si": 13, "O_O_bonds": 0}, "structure_from_the_learned_potentials": {"cell_angstrom": [10.5, 10.5, 31.0], "elements": "Si O O O O Si Si O O O Si O Si O O Si Si O Si Si O O O O O O O Si O O Si O O O O O O O Si O Si Si O O Si O Si O O O O Si O O O O Si O O O Si O O Si O O Si O O Si Si Si O O O O Hf O O Hf Hf O O O O O Hf O O O O O Hf O O O Hf O O O O O O Hf O O Hf Hf Hf O O O O O Hf O O Hf Hf Hf O O Hf O O Hf O O O O Hf Hf O O Hf O Hf O Hf Hf O Hf Hf O O O Zr Zr O Dy O Zr O O O Dy O Zr O Dy O O O O Dy O Dy Zr O Dy O O O Zr O O O", "tags": "111110100100100011010101010011010011110010011010100100100001111001011011112111211211121112121122212211112122121221111112222221212122112222122222111111111111111111111111111111111", "positions_angstrom": [[6.089, 4.698, 11.528], [0.685, 6.968, 11.914], [2.33, 9.419, 12.01], [9.538, 7.897, 13.661], [7.773, 1.778, 13.169], [1.683, 9.349, 6.113], [9.309, 6.53, 9.829], [3.358, 4.165, 8.709], [4.925, 0.256, 5.87], [8.766, 7.52, 10.999], [9.61, 0.079, 6.297], [5.833, 0.377, 8.337], [4.142, 2.424, 11.532], [0.012, 7.313, 8.989], [5.95, 8.423, 5.541], [5.747, 9.278, 8.607], [7.596, 2.279, 10.045], [3.11, 2.456, 12.761], [7.364, 8.308, 6.385], [6.81, 0.85, 12.336], [2.105, 6.207, 7.956], [9.782, 5.194, 10.633], [8.967, 1.576, 6.119], [4.36, 0.761, 16.729], [4.511, 8.769, 7.662], [5.475, 8.666, 10.066], [7.072, 8.589, 7.968], [4.584, 9.181, 6.068], [9.269, 8.371, 16.013], [0.934, 1.136, 12.468], [1.116, 0.447, 8.418], [5.343, 1.433, 11.975], [8.209, 4.13, 6.809], [3.106, 8.949, 5.39], [1.146, 5.797, 16.545], [1.782, 5.004, 10.511], [7.517, 0.896, 10.776], [6.671, 9.822, 12.85], [8.014, 2.541, 7.041], [8.266, 6.064, 8.71], [9.905, 7.967, 12.064], [0.682, 6.831, 7.585], [0.907, 7.991, 6.506], [9.882, 0.031, 14.827], [6.294, 9.042, 14.229], [1.533, 2.036, 8.403], [10.222, 8.95, 14.822], [8.243, 2.182, 8.613], [0.644, 4.479, 12.915], [2.145, 10.183, 7.425], [6.48, 2.259, 6.634], [1.092, 10.291, 11.535], [10.131, 0.107, 7.855], [10.202, 5.732, 6.929], [6.788, 9.889, 15.521], [7.892, 6.78, 6.216], [8.597, 5.654, 7.16], [3.987, 2.076, 7.443], [8.492, 9.428, 5.978], [6.072, 6.106, 10.73], [2.068, 1.552, 13.628], [3.716, 6.616, 9.841], [4.676, 3.929, 11.294], [5.31, 1.259, 7.074], [0.48, 10.253, 5.419], [3.532, 1.946, 10.093], [3.064, 2.584, 8.641], [1.179, 0.032, 9.951], [4.449, 7.579, 12.258], [2.675, 5.5, 9.276], [4.894, 7.266, 10.754], [0.624, 5.333, 11.592], [8.705, 0.088, 19.762], [6.978, 2.463, 21.329], [1.882, 9.259, 23.796], [6.839, 5.293, 15.995], [7.131, 9.13, 20.18], [3.945, 4.508, 18.234], [8.881, 9.259, 23.795], [3.361, 9.351, 20.065], [1.952, 6.613, 21.408], [3.632, 8.933, 25.609], [3.841, 7.7, 21.109], [1.806, 5.664, 19.677], [0.111, 0.466, 21.855], [1.878, 1.286, 23.595], [0.259, 6.074, 18.186], [0.156, 5.797, 22.003], [3.56, 5.316, 21.883], [5.381, 4.007, 23.795], [1.832, 0.317, 19.808], [8.882, 4.011, 23.798], [5.502, 6.558, 21.401], [3.518, 0.059, 21.879], [3.631, 1.24, 25.549], [0.13, 6.492, 25.56], [3.633, 10.372, 24.078], [0.082, 0.404, 17.898], [7.132, 6.491, 25.554], [1.883, 4.011, 23.793], [1.488, 8.475, 20.779], [7.103, 0.005, 21.89], [4.564, 2.285, 19.487], [5.25, 1.366, 21.267], [0.134, 3.681, 25.608], [7.046, 7.808, 21.806], [5.381, 7.786, 25.185], [0.13, 10.374, 24.079], [7.623, 4.036, 20.212], [7.13, 3.681, 25.61], [1.683, 2.955, 20.221], [0.131, 8.934, 25.608], [8.879, 1.287, 23.598], [9.315, 2.706, 20.18], [3.574, 4.007, 20.175], [3.968, 3.959, 15.574], [3.698, 2.613, 21.806], [8.717, 1.233, 21.423], [8.841, 6.648, 21.524], [8.881, 7.787, 25.186], [8.883, 6.538, 23.601], [3.633, 6.491, 25.557], [5.381, 2.535, 25.184], [5.379, 1.286, 23.598], [0.131, 1.241, 25.551], [2.012, 1.431, 21.534], [7.13, 8.932, 25.609], [2.125, 2.198, 17.423], [5.379, 6.534, 23.601], [3.4, 9.2, 18.055], [8.882, 2.536, 25.184], [1.88, 7.788, 25.189], [10.205, 3.877, 17.868], [7.303, 5.25, 21.949], [0.132, 5.126, 24.086], [5.382, 9.257, 23.793], [3.632, 5.124, 24.084], [7.132, 1.24, 25.556], [0.086, 9.481, 19.631], [7.132, 5.123, 24.083], [1.88, 6.538, 23.604], [1.882, 2.536, 25.181], [7.133, 10.374, 24.082], [3.631, 3.682, 25.609], [7.046, 3.853, 18.303], [0.34, 8.077, 18.334], [5.278, 9.303, 17.013], [0.495, 2.302, 18.703], [6.866, 7.512, 14.284], [8.552, 10.447, 16.784], [6.39, 4.856, 13.064], [8.424, 3.982, 16.806], [5.546, 4.884, 20.224], [3.041, 6.452, 14.187], [7.143, 3.65, 10.634], [9.571, 2.345, 14.157], [5.158, 7.358, 16.643], [3.014, 8.397, 13.598], [1.258, 2.489, 14.676], [1.868, 4.728, 14.879], [2.68, 0.308, 14.424], [6.961, 9.493, 18.086], [5.273, 10.145, 20.095], [1.304, 8.673, 14.927], [5.166, 5.88, 14.587], [9.144, 8.314, 20.502], [5.748, 5.821, 18.038], [4.028, 2.741, 17.186], [10.196, 9.512, 11.799], [2.165, 0.052, 16.597], [9.195, 4.617, 14.954], [8.925, 5.536, 19.866], [4.692, 8.966, 14.588], [8.435, 6.516, 15.307], [6.067, 7.408, 19.555], [8.636, 2.098, 16.172], [8.883, 6.077, 17.223]]}, "structure_after_r2SCAN": {"cell_angstrom": [10.5, 10.5, 31.0], "elements": "Si O O O O Si Si O O O Si O Si O O Si Si O Si Si O O O O O O O Si O O Si O O O O O O O Si O Si Si O O Si O Si O O O O Si O O O O Si O O O Si O O Si O O Si O O Si Si Si O O O O Hf O O Hf Hf O O O O O Hf O O O O O Hf O O O Hf O O O O O O Hf O O Hf Hf Hf O O O O O Hf O O Hf Hf Hf O O Hf O O Hf O O O O Hf Hf O O Hf O Hf O Hf Hf O Hf Hf O O O Zr Zr O Dy O Zr O O O Dy O Zr O Dy O O O O Dy O Dy Zr O Dy O O O Zr O O O", "tags": "111110100100100011010101010011010011110010011010100100100001111001011011112111211211121112121122212211112122121221111112222221212122112222122222111111111111111111111111111111111", "positions_angstrom": [[6.129, 4.717, 11.49], [0.678, 6.955, 11.898], [2.353, 9.352, 11.954], [9.556, 7.925, 13.634], [7.797, 1.814, 13.154], [1.683, 9.349, 6.113], [9.309, 6.528, 9.825], [3.358, 4.165, 8.709], [4.925, 0.256, 5.87], [8.768, 7.522, 10.992], [9.61, 0.079, 6.297], [5.833, 0.377, 8.337], [4.183, 2.435, 11.508], [0.012, 7.313, 8.989], [5.95, 8.423, 5.541], [5.747, 9.278, 8.607], [7.641, 2.291, 10.056], [3.172, 2.452, 12.754], [7.364, 8.308, 6.385], [6.861, 0.873, 12.311], [2.105, 6.207, 7.956], [9.78, 5.19, 10.63], [8.967, 1.576, 6.119], [4.36, 0.775, 16.652], [4.511, 8.769, 7.662], [5.466, 8.669, 10.064], [7.072, 8.589, 7.968], [4.584, 9.181, 6.068], [9.259, 8.438, 15.965], [1.005, 1.128, 12.393], [1.116, 0.447, 8.418], [5.401, 1.446, 11.901], [8.209, 4.13, 6.809], [3.106, 8.949, 5.39], [1.219, 5.832, 16.468], [1.771, 4.995, 10.494], [7.611, 0.904, 10.78], [6.715, 9.84, 12.792], [8.014, 2.541, 7.041], [8.266, 6.064, 8.71], [9.917, 7.973, 12.042], [0.682, 6.831, 7.585], [0.907, 7.991, 6.506], [9.889, 0.081, 14.747], [6.318, 9.078, 14.173], [1.533, 2.036, 8.403], [10.223, 9.006, 14.785], [8.243, 2.182, 8.613], [0.668, 4.459, 12.898], [2.145, 10.183, 7.425], [6.48, 2.259, 6.634], [1.132, 10.261, 11.504], [10.131, 0.107, 7.855], [10.202, 5.732, 6.929], [6.793, 9.943, 15.453], [7.892, 6.78, 6.216], [8.597, 5.654, 7.16], [3.987, 2.076, 7.443], [8.492, 9.428, 5.978], [6.089, 6.112, 10.668], [2.102, 1.542, 13.58], [3.708, 6.615, 9.851], [4.714, 3.942, 11.281], [5.31, 1.259, 7.074], [0.48, 10.253, 5.419], [3.546, 1.954, 10.086], [3.064, 2.584, 8.641], [1.213, -0.001, 9.927], [4.498, 7.538, 12.27], [2.675, 5.5, 9.276], [4.905, 7.26, 10.746], [0.624, 5.322, 11.583], [8.676, 0.126, 19.594], [6.943, 2.492, 21.199], [1.843, 9.317, 23.659], [6.866, 5.366, 15.936], [7.097, 9.16, 20.051], [3.896, 4.545, 18.138], [8.842, 9.317, 23.658], [3.341, 9.384, 19.955], [1.924, 6.67, 21.308], [3.594, 8.99, 25.472], [3.802, 7.753, 21.023], [1.819, 5.683, 19.595], [0.076, 0.496, 21.703], [1.839, 1.344, 23.458], [0.303, 6.082, 18.086], [0.12, 5.839, 21.865], [3.521, 5.365, 21.764], [5.342, 4.065, 23.658], [1.825, 0.353, 19.673], [8.843, 4.069, 23.661], [5.459, 6.597, 21.27], [3.493, 0.106, 21.746], [3.592, 1.298, 25.412], [0.091, 6.55, 25.422], [3.594, 10.43, 23.941], [0.098, 0.411, 17.771], [7.093, 6.549, 25.417], [1.844, 4.068, 23.656], [1.464, 8.522, 20.672], [7.075, 0.043, 21.747], [4.539, 2.33, 19.347], [5.216, 1.413, 21.123], [0.095, 3.739, 25.471], [7.008, 7.842, 21.66], [5.342, 7.844, 25.048], [0.092, 10.432, 23.942], [7.567, 4.069, 20.093], [7.091, 3.739, 25.473], [1.633, 2.986, 20.099], [0.092, 8.992, 25.471], [8.84, 1.345, 23.461], [9.264, 2.739, 20.035], [3.508, 4.068, 20.067], [4.034, 3.999, 15.516], [3.662, 2.657, 21.66], [8.683, 1.264, 21.268], [8.806, 6.679, 21.385], [8.842, 7.845, 25.048], [8.844, 6.596, 23.464], [3.594, 6.548, 25.42], [5.342, 2.593, 25.047], [5.34, 1.344, 23.461], [0.092, 1.298, 25.414], [1.978, 1.463, 21.398], [7.091, 8.99, 25.472], [2.138, 2.224, 17.329], [5.34, 6.592, 23.464], [3.37, 9.208, 17.947], [8.842, 2.593, 25.047], [1.842, 7.846, 25.051], [10.237, 3.922, 17.76], [7.265, 5.292, 21.817], [0.093, 5.184, 23.948], [5.343, 9.315, 23.656], [3.593, 5.182, 23.946], [7.093, 1.297, 25.418], [0.066, 9.498, 19.512], [7.093, 5.18, 23.946], [1.841, 6.596, 23.467], [1.843, 2.593, 25.044], [7.094, 10.431, 23.944], [3.592, 3.739, 25.471], [6.994, 3.886, 18.186], [0.35, 8.088, 18.241], [5.258, 9.316, 16.924], [0.477, 2.319, 18.571], [6.89, 7.556, 14.224], [8.544, 10.493, 16.736], [6.46, 4.902, 13.014], [8.418, 4.051, 16.734], [5.496, 4.918, 20.111], [3.046, 6.47, 14.144], [7.18, 3.667, 10.616], [9.593, 2.43, 14.139], [5.132, 7.381, 16.519], [3.028, 8.407, 13.583], [1.295, 2.468, 14.63], [1.949, 4.714, 14.84], [2.703, 0.282, 14.353], [6.956, 9.488, 17.973], [5.243, 10.195, 19.95], [1.299, 8.704, 14.895], [5.196, 5.923, 14.503], [9.104, 8.343, 20.361], [5.682, 5.836, 17.922], [4.058, 2.745, 17.129], [10.223, 9.51, 11.763], [2.162, 0.068, 16.533], [9.195, 4.644, 14.877], [8.875, 5.556, 19.739], [4.715, 9.008, 14.527], [8.464, 6.567, 15.233], [5.98, 7.448, 19.419], [8.662, 2.15, 16.133], [8.942, 6.109, 17.126]]}, "notes_on_the_results": {"known_limit": "Where our DFT code holds a lanthanide's 4f shell in the core, it uses pslibrary's PAW files with an added f projector. That projector was set by agreement with VASP, so a repeat in VASP isn't wholly independent. "}, "run_times": ["melt and quench of 2 cells with the learned potential PET-MAD, 64 runs (177 atoms): 2,281 to 5,021 s each on 4 vCPUs (AMD EPYC, Intel Xeon).", "r²SCAN relaxation in our DFT code, 128 runs (177 atoms): 111 to 1,542 s each on 16 vCPUs (AMD EPYC, Intel Xeon).", "HSE06 single point in our DFT code, 4 runs (177 atoms): 526 to 774 s each on 16 vCPUs (AMD EPYC)."]}